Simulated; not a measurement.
{"formula": "Y2Cu2Al", "space_group": "P4/mbm", "property": "relaxed structure and formation energy", "method": {"name": "r²SCAN", "program": "our DFT code", "known_error": "On alloys and other crystals with few anions or none in our tests, it missed measured formation enthalpies by 0.05 eV per atom and volumes by 1.5% on average. Its competing phases and elements may have used any of our builds. Put on one zero, their energies agreed within 0.13 meV per atom in nine of ten, but about one magnetic run in fifty ended in another state."}, "notes": ["A learned potential took the relaxation's first steps, and DFT finished it. No distortion of lower symmetry was looked for, except any that an order of spins or orbitals brings, so the crystal may be unstable against one.", "The hull is built from a list of measured and predicted phases of these elements, in the same method. Most of those were relaxed by a learned potential and then loosely by DFT, which in a few left the potential's cell as it was.", "In our tests the cohesive energies of 22 transition metals missed by 0.4 eV per atom on average, and a compound carries its elements' errors in proportion.", "The states at the Fermi level are averaged over about 0.1 eV.", "The formation energy is relative to hcp Y (ferromagnetic in r²SCAN, unlike the real metal; the moments lower that metal by about 40 meV per Y atom), fcc Cu and fcc Al."], "structure": {"cell": {"a": 7.289, "c": 3.789}, "sites": [["Y", "4g", 0.1771, 0.6771, 0], ["Cu", "4h", 0.378, 0.878, 0.5], ["Al", "2b", 0, 0, 0.5]], "relaxed_in": "r²SCAN", "before_relaxation": {"source": "a calculated one from the Open Quantum Materials Database", "space_group": "P4/mbm", "cell": {"a": 7.336, "c": 3.778}, "sites": [["Y", "4g", 0.1761, 0.6761, 0], ["Cu", "4h", 0.3774, 0.8774, 0.5], ["Al", "2b", 0, 0, 0.5]]}}, "values": {"formation_energy_eV_per_atom": -0.35, "energy_above_hull_meV_per_atom": 37, "cohesive_energy_eV_per_atom": 4.27, "band_gap_eV": 0.0, "states_at_fermi_level_per_eV_per_atom": 0.74, "unenhanced_sommerfeld_coefficient_mJ_per_K2_per_mol_of_atoms": 1.75, "density_g_per_cm3": 5.48, "volume_Å3_per_atom": 20.13, "magnetic_order": "none", "dimensions_of_bonding": 3, "is_polar": false, "nearest_neighbours_Å": {"Cu–Cu": 2.51, "Y–Cu": 2.81, "Cu–Al": 2.9}, "neighbours": {"Y": "6 Cu (2 at 2.81 and 4 at 2.92 Å), 4 Al at 3.29 Å and 1 Y at 3.65 Å", "Cu": "1 Cu at 2.51 Å, 6 Y (2 at 2.81 and 4 at 2.92 Å) and 2 Al at 2.90 Å", "Al": "4 Cu at 2.90 Å and 8 Y at 3.29 Å [distorted cuboctahedron]"}, "shortest_distances_of_other_pairs_Å": {"Al–Al": 3.79}, "lowest_mixture_of_other_formulas": [{"formula": "YCuAl", "space_group": "P-62m", "share_of_atoms": 0.6, "formation_energy_eV_per_atom": -0.483, "structure_is_from": "the Materials Project"}, {"formula": "YCu", "space_group": "Pnma", "share_of_atoms": 0.4, "formation_energy_eV_per_atom": -0.242, "structure_is_from": "the Materials Project"}], "energy_above_that_mixture_meV_per_atom": 37}, "repeats": [{"of": "relaxation and ground state", "report": ["VASP relaxed Y₂Cu₂Al again in r²SCAN, from our DFT code's structure but with its own starting spins, with VASP's own PAW files and energies of the elements. Our DFT code's values are in brackets.", "It has space group P4/mbm, with a = 7.312 Å (7.289 Å), c = 3.768 Å (3.789 Å), and no atom shifted by more than 0.007 Å within the cell.", "Formation energy: −0.350 eV per atom (−0.350).", "Volume: 20.15 Å³ per atom (20.13).", "Gap: 0.00 eV (0.00)."], "run_times": {"this_calculation": ["The learned potential PET-OMat, finite-difference Hessian to precondition DFT's relaxation, 2 runs (10 atoms): 9 s each on 4 vCPUs (AMD EPYC)."]}}], "notes_on_the_results": {"notes": ["Another structure of this formula, one from Alexandria in space group Immm, lies 25 meV per atom below the crystal. That structure has a formation energy of −0.375 eV per atom and 20.0 Å³ per atom, and is listed with 5 atoms in its primitive cell. On its own mesh of k-points, that structure's gap is zero in r²SCAN.", "The relaxed crystal is itself among the listed phases, one built by analogy with a form of Y₂Cu₂In.", "No lower state came from starting with parallel or opposed spins."]}, "run_times": {"relaxation_and_ground_state": ["The learned potential PET-MAD, first guess at the structure, which DFT may not use (10 atoms): 15 s on 4 vCPUs (AMD EPYC).", "Our DFT code, r²SCAN single point, 9 runs (10 atoms): from 9 s (160 k-points, light settings) to 38 s (160 k-points, spin-polarised, light settings) on 4 vCPUs, summing to 3.0 min.", "Our DFT code, r²SCAN single point, 3 runs (20 atoms, 96 k-points, spin-polarised, light settings): 7 to 11 s each on 16 vCPUs (AMD EPYC), summing to 27 s.", "Our DFT code, r²SCAN relaxation (10 atoms, 180 k-points, 5 steps): 25 s on 4 vCPUs (Intel Xeon).", "Our DFT code, r²SCAN single point with band energies (10 atoms, 216 k-points, bands at 138 k-points): 8 s on 16 vCPUs (AMD EPYC).", "Together these used 24 vCPU-minutes."]}}